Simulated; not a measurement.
{"formula": "DyMoO4F", "space_group": "P2_1/c", "property": "phonon spectrum", "method": {"name": "harmonic phonons by finite displacements in r²SCAN", "program": "Our DFT code for the forces and phonopy 4.13 for the interpolation, with our own scripts for the force constants and sums", "known_error": "In our tests of r²SCAN on insulators without moments, the highest optical frequency at Γ, without any longitudinal shift, was typically 1.3% from the measured one (91 crystals) and the entropy at 298 K 1.2% (62), with nine in ten within about 6 and 4%, but one soft polar mode was 30% too low."}, "notes": ["The force constants are from frozen waves at 8 distinct wavevectors, on a superlattice that is at least 10 Å across.", "The LO–TO splitting is from Born charges and ε∞ found by perturbation theory in our DFT code with r²SCAN.", "The optical frequencies at Γ are without the shift of the longitudinal modes.", "The sums over the modes are given whether or not the crystal survives to each temperature, and leave out anharmonicity and thermal expansion.", "The sums also lack the part of the 4f electrons that are held in the core.", "An instability between the calculated wavevectors could be missed, as could a weak one to a uniform strain.", "The Debye temperature is that of a Debye spectrum with the same mean frequency, and can lie far from the usual one, which rests on the sound waves.", "The dispersion's lines are in the reciprocal axes of the conventional cell, and run from Γ up to the wave that doubles the primitive cell. A point with * is interpolated, which is least sure for the lowest branches, and can make a real mode imaginary. At ζ = 0 the longitudinal modes have their shift for that direction.", "Wavevectors q are in the reciprocal axes of the conventional cell.", "Our tests of these vibrations against measurement had no crystal with a partly filled 4f shell in the core.", "The remaining notes are on the crystal's structure and ground state.", "Dy is calculated as trivalent, with its 4f electrons held in the core, so their moment and levels are left out. Its PAW file is pslibrary's, regenerated with an added f projector that was set by agreement with VASP.", "The gap in r²SCAN is usually too narrow, but the 4f levels that are left out, above all Pr's and Tb's, can really lie inside a wide gap, and make the real one narrower still."], "structure": {"cell": {"a": 5.197, "b": 12.27, "c": 6.642, "beta": 113.11}, "sites": [["Dy", "4e", 0.1386, 0.0513, 0.3003], ["Mo", "4e", 0.4221, 0.1434, 0.8707], ["O", "4e", 0.1922, 0.0655, 0.9618], ["O", "4e", 0.2627, 0.6535, 0.4064], ["O", "4e", 0.308, 0.2234, 0.2939], ["O", "4e", 0.4959, 0.0692, 0.6638], ["F", "4e", 0.0443, 0.5986, 0.9622]], "relaxed_in": "r²SCAN", "starting_structure": "a calculated one from the Materials Project"}, "values": {"has_imaginary_modes": false, "highest_frequency_cm-1": 996, "optical_frequencies_at_gamma_cm-1": [48, 57, 83, 93, 98, 103, 105, 109, 111, 116, 122, 126, 127, 137, 144, 145, 148, 153, 159, 161, 162, 164, 167, 169, 178, 196, 197, 207, 209, 209, 220, 231, 234, 242, 243, 244, 244, 283, 289, 289, 295, 295, 313, 319, 319, 321, 328, 340, 349, 351, 362, 366, 376, 376, 383, 388, 396, 423, 423, 424, 424, 432, 437, 470, 474, 732, 733, 767, 771, 772, 813, 818, 821, 866, 869, 918, 945, 952, 958, 959, 995], "highest_longitudinal_frequency_at_gamma_cm-1": 996, "frequencies_at_zone_boundary_cm-1": {"q = (0, 1/2, 0)": [31, 31, 36, 36, 65, 65, 92, 92, 105, 105, 111, 111, 118, 118, 126, 126, 140, 140, 146, 146, 147, 147, 163, 163, 171, 171, 186, 186, 198, 198, 207, 207, 219, 219, 234, 234, 240, 240, 245, 245, 290, 290, 295, 295, 307, 307, 318, 318, 324, 324, 345, 345, 365, 365, 372, 372, 379, 379, 391, 391, 423, 423, 425, 425, 434, 434, 477, 477, 733, 733, 772, 772, 815, 815, 823, 823, 867, 867, 945, 945, 959, 959, 995, 995], "q = (1/2, 1/2, 0)": [61, 61, 82, 82, 83, 83, 93, 93, 102, 102, 105, 105, 116, 116, 132, 132, 142, 142, 149, 149, 159, 159, 172, 172, 180, 180, 187, 187, 195, 195, 205, 205, 227, 227, 234, 234, 240, 240, 260, 260, 279, 279, 284, 284, 299, 299, 305, 305, 332, 332, 347, 347, 355, 355, 368, 368, 382, 382, 388, 388, 425, 425, 433, 433, 444, 444, 458, 458, 745, 745, 753, 753, 808, 808, 841, 841, 876, 876, 926, 926, 960, 960, 975, 975], "q = (0, 1/2, 1/2)": [62, 62, 68, 68, 80, 80, 91, 91, 93, 93, 103, 103, 107, 107, 129, 129, 130, 130, 153, 153, 154, 154, 167, 167, 181, 181, 185, 185, 196, 196, 196, 196, 208, 208, 233, 233, 246, 246, 252, 252, 277, 277, 305, 305, 308, 308, 316, 316, 338, 338, 347, 347, 356, 356, 374, 374, 392, 392, 394, 394, 426, 426, 429, 429, 438, 438, 459, 459, 745, 745, 752, 752, 797, 797, 819, 819, 912, 912, 921, 921, 961, 961, 977, 977], "q = (1/2, 0, 0)": [63, 69, 71, 75, 82, 87, 97, 99, 101, 104, 108, 109, 111, 117, 122, 134, 139, 141, 141, 158, 161, 162, 165, 166, 179, 182, 186, 188, 195, 197, 208, 209, 221, 228, 233, 233, 238, 248, 257, 263, 276, 277, 282, 293, 299, 300, 305, 305, 327, 330, 343, 354, 354, 359, 363, 369, 379, 382, 386, 392, 423, 428, 432, 433, 444, 447, 453, 466, 746, 747, 748, 755, 804, 815, 834, 845, 873, 879, 921, 930, 956, 969, 971, 975], "q = (0, 0, 1/2)": [66, 66, 68, 68, 72, 72, 86, 86, 101, 101, 104, 104, 114, 114, 117, 117, 126, 126, 154, 154, 158, 158, 171, 171, 182, 182, 184, 184, 195, 195, 201, 201, 205, 205, 226, 226, 249, 249, 254, 254, 275, 275, 301, 301, 307, 307, 317, 317, 338, 338, 347, 347, 358, 358, 377, 377, 386, 386, 396, 396, 425, 425, 430, 430, 438, 438, 460, 460, 737, 737, 766, 766, 793, 793, 819, 819, 912, 912, 920, 920, 959, 959, 978, 978], "q = (1/2, 0, 1/2)": [67, 67, 85, 85, 90, 90, 97, 97, 99, 99, 106, 106, 122, 122, 131, 131, 145, 145, 147, 147, 169, 169, 176, 176, 179, 179, 186, 186, 204, 204, 208, 208, 212, 212, 221, 221, 237, 237, 247, 247, 285, 285, 294, 294, 306, 306, 320, 320, 333, 333, 338, 338, 363, 363, 374, 374, 379, 379, 396, 396, 414, 414, 423, 423, 435, 435, 472, 472, 723, 723, 776, 776, 813, 813, 832, 832, 896, 896, 911, 911, 958, 958, 966, 966], "q = (1/2, 1/2, 1/2)": [70, 70, 86, 86, 88, 88, 96, 96, 99, 99, 106, 106, 124, 124, 128, 128, 144, 144, 152, 152, 172, 172, 172, 172, 180, 180, 184, 184, 200, 200, 208, 208, 212, 212, 226, 226, 237, 237, 244, 244, 288, 288, 300, 300, 302, 302, 317, 317, 332, 332, 341, 341, 365, 365, 375, 375, 376, 376, 395, 395, 414, 414, 423, 423, 435, 435, 473, 473, 723, 723, 787, 787, 796, 796, 836, 836, 897, 897, 911, 911, 959, 959, 964, 964]}, "dispersion_cm-1": {"(ζ, 0, 0)": {"ζ = 0": [0, 0, 0, 48, 57, 83, 93, 98, 103, 105, 109, 111, 120, 122, 125, 127, 137, 145, 145, 148, 153, 161, 162, 164, 166, 167, 178, 196, 197, 207, 207, 209, 220, 221, 231, 234, 242, 243, 244, 260, 283, 289, 291, 295, 295, 313, 319, 319, 322, 328, 341, 349, 351, 362, 371, 376, 376, 385, 388, 396, 423, 424, 424, 432, 434, 437, 470, 474, 733, 750, 767, 771, 772, 813, 821, 823, 869, 918, 925, 945, 952, 958, 982, 995], "ζ = 1/4*": [42, 43, 61, 67, 67, 76, 90, 94, 101, 107, 108, 110, 116, 121, 127, 131, 135, 144, 145, 153, 153, 163, 167, 169, 171, 175, 180, 192, 199, 202, 202, 215, 217, 224, 231, 235, 242, 251, 254, 256, 276, 286, 287, 295, 297, 298, 304, 315, 329, 331, 343, 348, 359, 362, 366, 369, 378, 380, 389, 397, 423, 425, 431, 432, 434, 439, 468, 469, 738, 748, 755, 765, 799, 802, 820, 828, 897, 902, 915, 927, 958, 962, 977, 987], "ζ = 1/2": [63, 69, 71, 75, 82, 87, 97, 99, 101, 104, 108, 109, 111, 117, 122, 134, 139, 141, 141, 158, 161, 162, 165, 166, 179, 182, 186, 188, 195, 197, 208, 209, 221, 228, 233, 233, 238, 248, 257, 263, 276, 277, 282, 293, 299, 300, 305, 305, 327, 330, 343, 354, 354, 359, 363, 369, 379, 382, 386, 392, 423, 428, 432, 433, 444, 447, 453, 466, 746, 747, 748, 755, 804, 815, 834, 845, 873, 879, 921, 930, 956, 969, 971, 975]}, "(0, ζ, 0)": {"ζ = 0": [0, 0, 0, 48, 57, 83, 93, 98, 103, 105, 109, 111, 116, 122, 125, 127, 138, 144, 145, 148, 153, 159, 161, 164, 167, 169, 171, 178, 196, 205, 209, 209, 219, 220, 231, 234, 242, 243, 244, 247, 283, 289, 295, 295, 299, 319, 319, 321, 322, 328, 341, 349, 362, 365, 366, 376, 376, 383, 388, 396, 423, 423, 424, 426, 432, 437, 470, 483, 732, 733, 771, 772, 813, 818, 821, 824, 866, 869, 945, 945, 958, 959, 995, 996], "ζ = 1/4*": [16, 18, 34, 43, 50, 83, 94, 94, 100, 106, 109, 112, 115, 122, 126, 129, 138, 142, 145, 147, 149, 152, 163, 164, 166, 174, 177, 182, 194, 205, 206, 209, 219, 219, 232, 234, 241, 242, 244, 247, 286, 290, 294, 298, 299, 316, 318, 320, 322, 327, 342, 348, 363, 366, 367, 375, 377, 382, 389, 394, 423, 424, 424, 426, 433, 436, 472, 481, 732, 733, 771, 772, 814, 817, 822, 824, 866, 868, 945, 945, 958, 959, 995, 995], "ζ = 1/2": [31, 31, 36, 36, 65, 65, 92, 92, 105, 105, 111, 111, 118, 118, 126, 126, 140, 140, 146, 146, 147, 147, 163, 163, 171, 171, 186, 186, 198, 198, 207, 207, 219, 219, 234, 234, 240, 240, 245, 245, 290, 290, 295, 295, 307, 307, 318, 318, 324, 324, 345, 345, 365, 365, 372, 372, 379, 379, 391, 391, 423, 423, 425, 425, 434, 434, 477, 477, 733, 733, 772, 772, 815, 815, 823, 823, 867, 867, 945, 945, 959, 959, 995, 995]}, "(0, 0, ζ)": {"ζ = 0": [0, 0, 0, 48, 57, 83, 93, 98, 103, 105, 109, 111, 120, 122, 125, 127, 137, 145, 147, 148, 153, 161, 162, 164, 167, 167, 178, 192, 196, 197, 207, 209, 209, 220, 234, 240, 242, 243, 244, 254, 285, 289, 291, 295, 295, 313, 319, 319, 328, 340, 341, 349, 351, 362, 367, 376, 376, 383, 388, 396, 423, 424, 424, 432, 436, 437, 474, 477, 733, 766, 767, 771, 772, 813, 821, 825, 869, 911, 918, 945, 952, 958, 976, 995], "ζ = 1/4*": [36, 37, 56, 68, 73, 83, 83, 90, 93, 96, 108, 112, 115, 115, 117, 119, 139, 146, 152, 152, 153, 157, 161, 164, 170, 177, 178, 194, 194, 196, 202, 207, 208, 221, 224, 229, 244, 249, 253, 254, 284, 286, 291, 301, 305, 307, 315, 320, 328, 340, 346, 349, 355, 361, 368, 376, 384, 385, 392, 394, 423, 425, 428, 431, 437, 439, 467, 468, 732, 757, 765, 766, 781, 800, 820, 824, 890, 912, 917, 937, 956, 959, 976, 986], "ζ = 1/2": [66, 66, 68, 68, 72, 72, 86, 86, 101, 101, 104, 104, 114, 114, 117, 117, 126, 126, 154, 154, 158, 158, 171, 171, 182, 182, 184, 184, 195, 195, 201, 201, 205, 205, 226, 226, 249, 249, 254, 254, 275, 275, 301, 301, 307, 307, 317, 317, 338, 338, 347, 347, 358, 358, 377, 377, 386, 386, 396, 396, 425, 425, 430, 430, 438, 438, 460, 460, 737, 737, 766, 766, 793, 793, 819, 819, 912, 912, 920, 920, 959, 959, 978, 978]}}, "density_of_states": {"bin_width_cm-1": 50, "percent_of_modes": [1, 9, 12, 13, 11, 6, 9, 10, 7, 2, 0, 0, 0, 0, 2, 3, 4, 2, 3, 5]}, "mean_frequency_cm-1": 359, "mean_frequency_by_element_cm-1": {"Dy": 135, "Mo": 299, "O": 449, "F": 287}, "debye_temperature_of_the_mean_frequency_K": 689, "widest_gap_cm-1": 240, "branch_groups": [{"branches": 40, "range_cm-1": [0, 265], "kinetic_energy_percent": {"O": 40, "Dy": 29, "Mo": 20, "F": 11}}, {"branches": 20, "range_cm-1": [273, 399], "kinetic_energy_percent": {"O": 62, "F": 30}}, {"branches": 8, "range_cm-1": [412, 483], "kinetic_energy_percent": {"O": 78, "F": 19}}, {"branches": 8, "range_cm-1": [723, 859], "kinetic_energy_percent": {"O": 82, "Mo": 18}}, {"branches": 8, "range_cm-1": [866, 996], "kinetic_energy_percent": {"O": 88, "Mo": 11}}], "zero_point_energy_meV_per_atom": 66.8, "vibrational_free_energy_meV_per_atom": {"50 K": 67, "100 K": 65, "200 K": 53, "298 K": 35, "600 K": -59, "1000 K": -238}, "vibrational_entropy_J_per_K_mol_atoms": {"50 K": 1.8, "100 K": 6.2, "200 K": 14.9, "298 K": 21.9, "600 K": 36.7, "1000 K": 48.8}, "isochoric_heat_capacity_J_per_K_mol_atoms": {"50 K": 3.8, "100 K": 9.3, "200 K": 15.8, "298 K": 19.1, "600 K": 22.9, "1000 K": 24.1}, "isochoric_specific_heat_at_298_K_J_per_g_K": 0.391, "mean_on_site_force_constant_N_per_m": {"Dy": 223, "Mo": 946, "O": 265, "F": 106}, "rms_displacement_along_one_axis_at_298_K_Å": {"Dy": 0.074, "Mo": 0.076, "O": 0.103, "F": 0.108}, "rms_displacement_along_one_axis_at_0_K_Å": {"Dy": 0.031, "Mo": 0.034, "O": 0.061, "F": 0.063}, "rms_displacement_by_axis_at_298_K_Å": {"Dy": {"a": 0.074, "b": 0.078, "c": 0.068}, "Mo": {"a": 0.078, "b": 0.069, "c": 0.075}, "O": {"a": 0.107, "b": 0.103, "c": 0.103}, "F": {"a": 0.109, "b": 0.099, "c": 0.095}}}, "ground_state": {"method": "r²SCAN", "program": "our DFT code", "energy_above_hull_meV_per_atom": 0, "magnetic_order_without_4f_moments": "none"}, "notes_on_the_results": {"notes": ["The zone's boundary is listed only where a wave doubles the cell. The softest mode there has 50% of its kinetic energy on Dy, 28% on Mo and 17% on O, and moves the atoms mostly along c."]}, "run_times": {"this_property": ["Our DFT code, r²SCAN single point (28 atoms, 48 k-points): 41 s on 4 vCPUs (AMD EPYC).", "Our DFT code, r²SCAN single point, 189 runs: from 12 s (28 atoms, 48 k-points) to 46 s (56 atoms, 24 k-points) on 16 vCPUs (AMD EPYC), summing to 90 min.", "Our DFT code, r²SCAN DFPT permittivity and Born charges with their ground state (28 atoms, 24 k-points): 2.6 min on 16 vCPUs (AMD EPYC).", "phonopy, phonon spectrum and thermal properties from given force constants (28 atoms): 9 s on 4 vCPUs (AMD EPYC).", "phonopy, phonon density of states from given force constants (28 atoms): 4 s on 4 vCPUs (AMD EPYC).", "phonopy, phonon dispersion from given force constants (28 atoms): 2 s on 4 vCPUs (AMD EPYC).", "Together these used 25 vCPU-hours."]}}